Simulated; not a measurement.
{"formula": "Cr4TiTe8", "space_group": "P-3m1", "property": "electric field gradients and quadrupole couplings", "method": {"name": "r²SCAN+rVV10", "program": "dft", "known_error": "In our tests on 74 crystals, none a known magnet or with a U, 83 quadrupole couplings lay typically 10% from the measured ones, but small ones can be far off, and in four salts with nearly degenerate d orbitals Fe's Mössbauer splittings were mostly 1.6 to 3 times too large."}, "notes": ["The gradients are for atoms at rest. Vzz is the tensor's principal value of largest size. A coupling is the size of eQVzz/h, for the isotope's tabulated quadrupole moment Q (Stone, IAEA, INDC(NDS)-0833, 2021). A site's number counts its element's sites in the structure's order.", "Spin–orbit coupling is left out, which can move the gradients at and beside Te. In our tests it moved some heavy elements' by next to nothing, and Bi's in Bi₂Se₃ by over half.", "The gradients are those of the magnetic state, whose order, uneven filling of the orbitals or slight distortion can give a site a gradient or an asymmetry that the structure's symmetry forbids. Where it makes a site's atoms differ, the largest is given. An NQR line leaves out the hyperfine field of that order, which would split it.", "The remaining notes are on the crystal's structure and ground state.", "r²SCAN+rVV10 can give a metal moments that are too large, or that the real one lacks, and can choose the wrong order."], "values": {"sites": {"Cr1": {"Vzz_1e21_V_per_m2": -1.08, "asymmetry": 0.0, "isotope": "53Cr", "quadrupole_coupling_size_MHz": 3.91, "highest_NQR_line_MHz": 1.96}, "Cr2": {"Vzz_1e21_V_per_m2": -2.32, "asymmetry": 0.33, "isotope": "53Cr", "quadrupole_coupling_size_MHz": 8.4, "highest_NQR_line_MHz": 4.28}, "Ti": {"Vzz_1e21_V_per_m2": -2.53, "asymmetry": 0.0, "Vzz_axis": "along c (towards a neighbouring Cr)", "isotope": "49Ti", "quadrupole_coupling_size_MHz": 15.1, "highest_NQR_line_MHz": 3.24}, "Te1": {"Vzz_1e21_V_per_m2": 0.36, "asymmetry": 0.0}, "Te2": {"Vzz_1e21_V_per_m2": -7.24, "asymmetry": 0.28}}}, "structure": {"cell": {"a": 7.975, "c": 5.99}, "sites": [["Cr", "1a", 0, 0, 0], ["Cr", "3e", 0.5, 0, 0], ["Ti", "1b", 0, 0, 0.5], ["Te", "2d", "1/3", "2/3", 0.2437], ["Te", "6i", 0.1679, 0.8321, 0.7526]], "relaxed_in": "r²SCAN+rVV10", "starting_structure": "a calculated one, made by putting other elements into a structure from the Materials Project or the Crystallography Open Database and relaxing it with the learned potential PET-OMat"}, "ground_state": {"method": "r²SCAN+rVV10", "program": "dft", "energy_above_hull_meV_per_atom": 15, "magnetic_order": "ferromagnetic"}, "notes_on_the_results": {"notes": ["At Cr1, Cr2, Te1 and Te2, a coarser mesh of k-points may change the gradient by up to a quarter, or by 0.04 × 10²¹ V/m² where it is small."]}, "run_times": {"this_property": ["r²SCAN+rVV10 single point with electric field gradients, 2 runs (13 atoms, spin-polarised): 50 s (432 k-points) and 72 s (704 k-points) on 16 vCPUs (AMD EPYC)."]}}